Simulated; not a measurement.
{"formula": "RbBr", "space_group": "Fm-3m", "property": "relaxed structure and ground state", "method": {"name": "AM05", "program": "VASP 6.6.1", "in_general": "The crystal is relaxed with density functional theory in VASP, a plane-wave PAW code, using AM05, a GGA functional, with spin. DFT starts from a learned potential's guess (PET-MAD or PET-OMat) where that lies near the starting structure, and from the starting structure too where the guess goes far. A few collinear magnetic orders are tried wherever a moment survives, and the relaxation keeps the starting symmetry unless such an order lowers it. All this is at 0 K, for perfectly ordered crystals, without zero-point energy, spin–orbit coupling, a Hubbard U or long-range dispersion forces. VASP gives the energies, forces and stresses, and our own optimiser moves the atoms and the cell, with the stress corrected for the finite cutoff."}, "structure": {"cell": {"a": 6.976}, "sites": [["Rb", "4a", 0, 0, 0], ["Br", "4b", 0.5, 0.5, 0.5]], "relaxed_in": "AM05", "starting_structure": "a measured one from the Crystallography Open Database", "before_relaxation": {"space_group": "Fm-3m", "cell": {"a": 6.877}, "sites": [["Rb", "4a", 0, 0, 0], ["Br", "4b", 0.5, 0.5, 0.5]]}}, "values": {"volume_Å3_per_atom": 42.43, "density_g_per_cm3": 3.24, "formation_energy_eV_per_atom": -1.729, "band_gap_eV": 4.31, "least_direct_gap_eV": 4.31, "magnetic_order": "none"}, "measured": ["Measured at an unlisted temperature: a = 6.877 Å (source paper unknown; COD 9009737). That cell is probably in the old kX units, and so may be 0.2% too short. The relaxed volume is 4.4% larger.", "That cell is probably in kX units, and so 0.2% too short, which makes its volume 0.6% too small."], "notes_on_the_results": {"notes": ["Relaxed RbBr: space group Fm-3m, 2 atoms in the primitive cell, 42.43 Å³ per atom, 3.24 g/cm³", "Neighbours: Rb has 6 Br at 3.49 Å [RbBr₆ octahedron]. Br has 6 Rb at 3.49 Å.", "Formation energy: −1.729 eV per atom, from bcc Rb (space group Im-3m) and solid Br₂ (space group Cmce).", "Magnetism: no moments survive from a start with parallel spins.", "Band gap (AM05): 4.31 eV, direct, at Γ."]}, "run_times": {"this_calculation": ["VASP, AM05 single point (2 atoms, 4×4×4 k-mesh, spin-polarised, light settings): 13 s on 16 vCPUs (Intel Xeon).", "The learned potential PET-OMat, finite-difference Hessian to precondition DFT's relaxation, 2 runs (2 atoms): 7 to 8 s each on 4 vCPUs (Intel Xeon).", "VASP, AM05 relaxation, 2 runs (2 atoms, 3 steps): 25 s (4×4×4 k-mesh) and 34 s (6×6×6 k-mesh) on 16 vCPUs (AMD EPYC).", "VASP, AM05 single point with band energies (2 atoms, 5×5×5 k-mesh, bands at 49 k-points): 23 s on 16 vCPUs (AMD EPYC).", "Together these used 26 vCPU-minutes."]}}